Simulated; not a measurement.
{"formula": "Nb3Pt2N", "space_group": "P4_132", "property": "electric field gradients and quadrupole couplings", "method": {"name": "r²SCAN", "program": "dft", "known_error": "In our tests on 74 crystals, 83 quadrupole couplings of various elements lay typically 10% from the measured ones, and within 25% four times in five, though small ones can be far off."}, "notes": ["The gradients are for atoms at rest. Vzz is the tensor's principal value of largest size. A coupling is the size of eQVzz/h, for the isotope's tabulated quadrupole moment Q (Stone, IAEA, INDC(NDS)-0833, 2021).", "Spin–orbit coupling is left out, which can move the gradients at and beside Pt. In our tests it moved some heavy elements' by next to nothing, and Bi's in Bi₂Se₃ by over half."], "caution": "Some of these results are doubtful; see the notes after them.", "structure": {"cell": {"a": 7.028}, "sites": [["Nb", "12d", 0.125, 0.2038, 0.4538], ["Pt", "8c", 0.0602, 0.0602, 0.0602], ["N", "4a", 0.375, 0.375, 0.375]], "relaxed_in": "r²SCAN", "starting_structure": "a calculated one from the Alexandria database"}, "values": {"sites": {"Nb": {"Vzz_1e21_V_per_m2": 5.85, "asymmetry": 0.62, "Vzz_axis": "at 76° to its shortest bond (to N)", "isotope": "93Nb", "quadrupole_coupling_size_MHz": 45.2, "highest_NQR_line_MHz": 7.3}, "Pt": {"Vzz_1e21_V_per_m2": null}, "N": {"Vzz_1e21_V_per_m2": 0.33, "asymmetry": 0.0, "isotope": "14N", "quadrupole_coupling_size_MHz": 0.163, "highest_NQR_line_MHz": 0.123}}}, "ground_state": {"method": "r²SCAN", "program": "dft", "energy_above_hull_meV_per_atom": 20, "magnetic_order": "none"}, "notes_on_the_results": {"notes": ["In 10²¹ V/m², Vzz comes out as +3.46 (asymmetry 0.00) at Pt. That isn't given as a value, since it's what is left of large parts that cancel, on which our codes have disagreed.", "By Löwdin's projections, Nb's d orbitals hold 4.17 electrons, and dxy + dx²−y² − (dxz + dyz)/2 − dz² is +0.02, with z along the axis of Vzz. These counts move charge from anions to cations, so they compare only between sites with like neighbours, and to about 0.03 electron. A positive imbalance makes Vzz more positive, but uneven p orbitals, which aren't counted, often outweigh it.", "At N, a coarser mesh of k-points may change the gradient by up to a quarter, or by 0.04 × 10²¹ V/m² where it is small."]}, "run_times": {"this_property": ["r²SCAN single point with electric field gradients (24 atoms, 9×9×9 k-mesh): 23 s on 16 vCPUs (Intel Xeon).", "r²SCAN single point with electric field gradients (24 atoms, 256 k-points): 63 s on 4 vCPUs (Intel Xeon).", "r²SCAN single point (24 atoms, 256 k-points): 94 s on 4 vCPUs (Intel Xeon).", "Together these used 17 vCPU-minutes."]}}